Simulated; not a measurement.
{"title": "Ga(C₂H₅)₃(g) → Ga(C₂H₅)₂* + C₂H₅*, at a threefold atom at the trench's edge and the dimer atom that it bears (bare Ga and bare As) on GaAs(001)-β2(2×4)", "sort": "dissociative adsorption", "process": "epitaxy on GaAs from the vapour, or its doping, pretreatment or contamination", "equation": "Ga(C₂H₅)₃(g) → Ga(C₂H₅)₂* + C₂H₅*", "surface": "GaAs(001)-β2(2×4): two As dimers on top and one in a trench. It is clean. The site is a threefold atom at the trench's edge and the dimer atom that it bears (Ga and As), which are bare. In the equation, * marks a group on the surface.", "molecules": ["triethylgallium"], "series": [{"series": "dissociative adsorption, as the reaction changes (crystal: GaAs; face: (001)-β2(2×4); cover of the other sites: none; at a threefold atom at the trench's edge and the dimer atom that it bears (bare Ga and bare As))", "what_changes": "the reaction", "here": "Ga(C₂H₅)₃(g) → Ga(C₂H₅)₂* + C₂H₅*"}, {"series": "dissociative adsorption, as the site changes (reaction: Ga(C₂H₅)₃(g) → Ga(C₂H₅)₂* + C₂H₅*; crystal: GaAs; face: (001)-β2(2×4); cover of the other sites: none)", "what_changes": "the site", "here": "at a threefold atom at the trench's edge and the dimer atom that it bears (bare Ga and bare As)"}, {"series": "dissociative adsorption, as the crystal changes (reaction: Ga(C₂H₅)₃(g) → Ga(C₂H₅)₂* + C₂H₅*; face: (001)-β2(2×4); cover of the other sites: none; site: a threefold atom at the trench's edge and the dimer atom that it bears)", "what_changes": "the crystal", "here": "GaAs, at a threefold atom at the trench's edge and the dimer atom that it bears (bare Ga and bare As)"}], "method": {"slab": "The slab has 7 atomic layers, and was built at the bulk's r²SCAN+rVV10 lattice constants. Its lowest two layers are held, as is the underside's ending of H on three dangling bonds in four. The top's reconstruction and cover were chosen, and weren't tested against others. For this record DFT relaxed all but the 56 held atoms of the slab's 124 (Ga₄₄As₅₆H₂₄), in a periodic cell of 15.97 by 15.97 Å at 90° (2.55 nm²) that is 27.5 Å high.", "dft": "Plane-wave PAW DFT in our DFT code, with a cutoff of 510 eV (around which the plane waves fade out), the single k-point (0.25, 0.25), Gaussian smearing of 0.02 eV and a dipole correction. Each gas is one molecule in a box, at the same cutoff. Structures were converged on r²SCAN+rVV10's own forces, to 0.03 eV/Å unless a doubt says otherwise, by our optimiser, in which a learned potential only chooses the next point. Each energy is then a single point with a search for lower electronic states, magnetic ones included. The values in HSE06-D3(BJ), rev-vdW-DF2, RPBE and ωB97M-V are such single points on r²SCAN+rVV10's structures, and not those methods' own minima or saddles. RPBE has no dispersion term, so can put a state that dispersion binds, as it does a large adsorbed molecule, far too high.", "search": "Paths were searched with the potential PET-MAD (PET-MAD-S 1.6, learned from r²SCAN without spin), with D3(BJ) added. From 2 choices of reacting atoms it relaxed 112 poses with the bonds half made, tried to climb from 16 of them to saddles, and drove the bonds from 10 other starts, and found 15 paths, repeats included. The choices were of these sorts: Ga(C₂H₅)₂ goes to the Ga atom and C₂H₅ to the As atom; Ga(C₂H₅)₂ goes to the As atom and C₂H₅ to the Ga atom. One of the lowest paths was then tried in DFT. A lower path, or another reaction altogether, may exist. Any barrier between the gas and the path's start wasn't searched for in DFT.", "warnings": "The optimiser's points go through the program's interface for dynamics, which can warn of a trajectory's energy whenever the search jumps to an unrelated structure. A real change of electronic state at a given structure shows against its single point, and is then listed as a doubt."}, "known_errors": ["This sort of step missed our check against measurements. Against 3 measured activation energies of hydrides' and HCl's sticking on Si(001) and Ge(001), with zero-point terms added and the lowest of our mechanisms for each, r²SCAN+rVV10 was off by 0.33 eV on average (98% of their mean size), and too low in each. On the same structures the error was 0.26 eV (77%) in HSE06-D3(BJ), 0.21 eV (62%) in rev-vdW-DF2, 0.19 eV (57%) in RPBE. An apparent activation energy of sticking is only a rough measure of the saddle's energy from the gas.", "In 94 random steps of this kind, a second search with two to four times the tries found a path more than 0.1 eV lower, or one with no barrier, in 6, where barriers averaged 1.0 eV. Six slower ones hadn't ended, and neither search can find a mechanism that wasn't among its routes.", "On our structures, mostly of non-metals, VASP's single points repeated 133 of r²SCAN+rVV10's barriers to 0.008 eV on average (1% of their mean size), and 159 reaction energies to 0.012 eV (1%). A finer k-mesh moved such values by under 0.01 eV on average (under 1%), and by 0.17 eV at most.", "Energies are electronic ones, extrapolated to no smearing, with no zero-point, thermal or entropy terms and no spin–orbit coupling. They hold for this slab and coverage, and the slab's size wasn't varied for this case."], "reacting_bonds": {"site_and_mechanism": "Ga(C₂H₅)₂ goes to the As atom and C₂H₅ to the Ga atom", "bonds_to_form": ["Ga125–As4", "C126–Ga14"], "bonds_to_break": ["Ga125–C126"]}, "outcome": "No barrier was found along this path. DFT followed it downhill to the reacted state. It starts 0.22 eV below the reactants apart, with the gas's nearest atom 3.7 Å from one of the surface's. The gas can also stay whole, as the adsorbed complex, and the barrier from that is unknown.", "values": [{"quantity": "barrier from the path's start to its end", "definition": "No saddle was found, in r²SCAN+rVV10. The other methods didn't test that.", "eV": {"r²SCAN+rVV10": 0.0}}, {"quantity": "adsorption energy", "definition": "The energy of the adsorbed complex less that of the reactants apart. It's negative where the gas binds, before it reacts. Only places near the reacting sites were searched.", "eV": {"r²SCAN+rVV10": -1.14, "HSE06-D3(BJ)": -1.3, "rev-vdW-DF2": -0.83, "RPBE": 0.57, "ωB97M-V": -1.16}, "agreement": "The slab's 4 methods with dispersion agree on the sign, and span 0.47 eV, or 41% of r²SCAN+rVV10's value. RPBE, without dispersion, has the opposite sign to r²SCAN+rVV10."}, {"quantity": "reaction energy", "definition": "The energy of the path's end less that of the reactants apart. It's negative where the step releases energy. The product is the minimum in which this path ends, and may not be the lowest.", "eV": {"r²SCAN+rVV10": -1.71, "HSE06-D3(BJ)": -1.95, "rev-vdW-DF2": -1.43, "RPBE": -0.41, "ωB97M-V": -1.79}, "agreement": "The slab's 4 methods with dispersion agree on the sign, and span 0.52 eV, or 30% of r²SCAN+rVV10's value. RPBE, without dispersion, has the same sign as r²SCAN+rVV10."}, {"quantity": "reaction energy to the lowest product found", "definition": "The same equation's energy, to the lowest product of a separate search over sites and conformers, which a learned potential proposed and DFT relaxed. No path to that product was calculated. This case's series take this value. Its route or site, before it relaxed: Ga(C₂H₅)₂ goes to the As atom and C₂H₅ to the Ga atom. In it As4 is bonded to Ga13, As6, Ga125 and Ga14; Ga14 is bonded to C126, As31, As27 and As4; Ga125 is bonded to C133, C140, As4 and As3; C126 is bonded to H131, H132, C127 and Ga14.", "eV": {"r²SCAN+rVV10": -1.85, "HSE06-D3(BJ)": -2.1, "rev-vdW-DF2": -1.55, "RPBE": -0.4, "ωB97M-V": -1.9}, "agreement": "The slab's 4 methods with dispersion agree on the sign, and span 0.55 eV, or 30% of r²SCAN+rVV10's value. RPBE, without dispersion, has the same sign as r²SCAN+rVV10."}], "states": {"about": "All of these are r²SCAN+rVV10's, unless a key names another method. An atom's number is its place in the cell, and a bonded neighbour is any atom within about 1.3 times the sum of the covalent radii, which at a saddle can be a mere contact. Energies count from the surface before the step, with any arriving gas far away. Bader's charges are left out where their basins were doubtful, and on a slab with covalent bonds between like atoms, where their signs can mislead. Löwdin's are on another scale, and are too positive by the electrons that their orbitals miss, as their mean shows. A slab's gap and edges are those of the whole thin slab at its k-points, surface states and underside included, so they aren't the material's own. Those points omit Γ, so they can overstate even the slab's gap, and serve only to compare states. Where a molecule has no bound empty level, its LUMO is a state of its box. The dipole is the whole cell's, and is positive where its positive end is on top.", "in_order": [{"state": "the surface before the step", "is": "a minimum", "bonded_neighbours_Å": {"As4": "Ga14 2.39, Ga13 2.52, As6 2.51", "Ga14": "As4 2.39, As31 2.41, As27 2.46"}, "loewdin_charges_e": {"As4": -0.03, "Ga14": 0.23, "mean of all atoms": 0.03}, "gap_eV": {"r²SCAN+rVV10": 1.57, "HSE06-D3(BJ)": 2.01}, "band_edges_from_the_vacuum_eV": {"r²SCAN+rVV10": {"highest_filled": -5.35, "lowest_empty": -3.77}, "HSE06-D3(BJ)": {"highest_filled": -5.56, "lowest_empty": -3.55}}, "dipole_e_Å": -0.84}, {"state": "the arriving gas", "is": "a molecule of GaC₆H₁₅", "lengths_Å": {"Ga125–C126": 1.97}, "bonded_neighbours_Å": {"Ga125": "C133 1.97, C126 1.97, C140 1.97", "C126": "H131 1.09, H132 1.10, C127 1.53, Ga125 1.97"}, "loewdin_charges_e": {"Ga125": 0.89, "C126": -0.57, "mean of all atoms": 0.03}, "homo_lumo_gap_eV": {"r²SCAN+rVV10": 4.66, "HSE06-D3(BJ)": 5.38}}, {"state": "the adsorbed complex", "is": "a minimum off the path, the lowest that was found with the gas whole, which may lie at another site", "energy_eV": -1.14, "lengths_Å": {"Ga125–C126": 2.23, "Ga125–Ga14": 2.65, "Ga125–As4": 2.68}, "bonded_neighbours_Å": {"As4": "Ga14 2.49, Ga13 2.52, Ga125 2.68, As6 2.50", "Ga14": "C126 2.27, As31 2.43, As27 2.49, As4 2.49, Ga125 2.65", "Ga125": "C133 1.97, C140 1.98, C126 2.23, Ga14 2.65, As4 2.68", "C126": "H132 1.09, H131 1.10, C127 1.54, Ga125 2.23, Ga14 2.27"}, "loewdin_charges_e": {"As4": -0.05, "Ga14": 0.23, "Ga125": 0.65, "C126": -0.49, "mean of all atoms": 0.03}, "gap_eV": {"r²SCAN+rVV10": 1.6, "HSE06-D3(BJ)": 2.03}, "dipole_e_Å": -0.48, "other_bonds_since_the_reactants": "Ga14–Ga125 formed"}, {"state": "the path's start", "is": "no minimum, but the point from which DFT's free relaxation began, as the potential's search placed it", "energy_eV": -0.22, "lengths_Å": {"Ga125–As4": 4.12, "C126–Ga14": 4.55, "Ga125–C126": 1.98}}, {"state": "the path's end", "is": "a minimum", "energy_eV": -1.71, "lengths_Å": {"Ga125–As4": 2.43, "C126–Ga14": 1.98, "Ga125–C126": 3.99}, "bonded_neighbours_Å": {"As4": "Ga125 2.43, Ga13 2.49, Ga14 2.51, As6 2.50", "Ga14": "C126 1.98, As31 2.45, As4 2.51, As27 2.52", "Ga125": "C133 1.96, C140 1.96, As4 2.43", "C126": "H131 1.09, H132 1.09, C127 1.52, Ga14 1.98"}, "loewdin_charges_e": {"As4": -0.01, "Ga14": 0.28, "Ga125": 0.69, "C126": -0.52, "mean of all atoms": 0.03}, "gap_eV": {"r²SCAN+rVV10": 1.56, "HSE06-D3(BJ)": 2.0}, "dipole_e_Å": -0.17}]}, "structures": {"about": "Positions in Å of the reacting groups and the atoms that hold them, with the vacuum along +z. The slab is periodic in its plane, so two bonded atoms may be printed a cell apart. The minima and saddles are r²SCAN+rVV10's.", "the path's start": "As4 8.04 6.72 15.63; As6 8.03 9.23 15.64; Ga13 6.08 6.19 14.11; Ga14 9.49 6.13 13.83; As27 10.09 3.98 12.79; As31 10.15 7.99 12.44; Ga125 9.96 6.07 19.22; C126 11.43 6.40 17.93; C127 12.74 6.54 18.72; H128 13.60 6.73 18.07; H129 12.70 7.36 19.44; H130 12.97 5.63 19.28; H131 11.50 5.59 17.21; H132 11.23 7.32 17.37; C133 9.41 4.19 19.52; C134 8.31 3.92 20.54; H135 8.08 2.85 20.61; H136 8.58 4.26 21.53; H137 7.38 4.42 20.27; H138 9.16 3.76 18.54; H139 10.34 3.68 19.81; C140 9.39 7.57 20.37; C141 7.98 7.53 20.94; H142 7.78 8.39 21.59; H143 7.22 7.55 20.15; H144 7.81 6.64 21.54; H145 10.12 7.58 21.19; H146 9.56 8.51 19.83", "the path's end": "As4 8.03 6.80 15.31; As6 8.04 9.28 15.58; Ga13 5.98 6.17 14.05; Ga14 10.12 6.15 14.10; As27 10.07 4.01 12.78; As31 10.14 7.95 12.44; Ga125 8.40 6.09 17.61; C126 11.67 6.09 15.33; C127 11.53 5.02 16.40; H128 12.38 4.99 17.08; H129 10.64 5.19 17.03; H130 11.42 4.02 15.97; H131 12.56 5.90 14.72; H132 11.79 7.08 15.77; C133 7.68 4.32 18.09; C134 6.32 4.00 17.48; H135 5.99 2.99 17.74; H136 5.55 4.70 17.81; H137 6.34 4.05 16.39; H138 8.42 3.58 17.76; H139 7.65 4.26 19.18; C140 9.28 7.42 18.74; C141 8.24 8.27 19.47; H142 8.71 9.02 20.11; H143 7.59 8.81 18.77; H144 7.59 7.66 20.11; H145 9.93 6.90 19.46; H146 9.92 8.05 18.12"}, "run_times": ["relaxations with the learned potential PET-MAD and D3(BJ) (124 atoms): 31 s on 8 vCPUs (AMD EPYC).", "search for the step's paths with the learned potential PET-MAD and D3(BJ) (146 atoms): 2,784 s on 16 vCPUs (AMD EPYC).", "r²SCAN+rVV10 relaxation in our DFT code, with the learned potential PET-MAD choosing the steps, 7 runs (124 to 146 atoms): 123 to 2,473 s each on 16 vCPUs (AMD EPYC, Intel Xeon).", "r²SCAN+rVV10 single point in our DFT code, with a search for lower electronic states, 9 runs (124 to 146 atoms): 259 to 763 s each on 16 vCPUs (AMD EPYC, AMD EPYC 9755, Intel Xeon, Intel Xeon Platinum 8488C).", "r²SCAN+rVV10 relaxation of a molecule in our DFT code, with the learned potential PET-MAD choosing the steps (22 atoms): 70 s on 8 vCPUs (AMD EPYC).", "r²SCAN+rVV10 single point of a molecule in our DFT code, with a search for lower electronic states (22 atoms): 33 s on 8 vCPUs (AMD EPYC).", "r²SCAN+rVV10 search for saddles and their ends in our DFT code, with the learned potential PET-MAD choosing the steps (146 atoms): 5,060 s on 16 vCPUs (AMD EPYC).", "search for the lowest product with the learned potential PET-MAD and D3(BJ) (146 atoms): 666 s on 16 vCPUs (Intel Xeon).", "rev-vdW-DF2 single point in our DFT code, with a search for lower electronic states, 2 runs (124 to 146 atoms): 188 to 261 s each on 16 vCPUs (AMD EPYC).", "RPBE single point in our DFT code, with a search for lower electronic states, 2 runs (124 to 146 atoms): 142 to 211 s each on 16 vCPUs (AMD EPYC).", "HSE06-D3(BJ) single point in our DFT code, with a search for lower electronic states (146 atoms): 47 s on one H100.", "ωB97M-V single point in our DFT code, with a search for lower electronic states (146 atoms): 128 s on one H100.", "rev-vdW-DF2 single point of a molecule in our DFT code, with a search for lower electronic states (22 atoms): 21 s on 8 vCPUs (AMD EPYC).", "RPBE single point of a molecule in our DFT code, with a search for lower electronic states (22 atoms): 14 s on 8 vCPUs (AMD EPYC).", "HSE06-D3(BJ) single point of a molecule in our DFT code, with a search for lower electronic states (22 atoms): 16 s on one H200.", "ωB97M-V single point of a molecule in our DFT code, with a search for lower electronic states (22 atoms): 17 s on one H200.", "a run of our DFT code that needed more memory, 4 runs (124 to 146 atoms): 432 to 2,735 s each on 16 vCPUs (AMD EPYC, Intel Xeon).", "HSE06-D3(BJ) single point in our DFT code, with a search for lower electronic states (124 atoms): 2,508 s on 32 vCPUs (Intel Xeon).", "ωB97M-V single point in our DFT code, with a search for lower electronic states (124 atoms): 3,256 s on 32 vCPUs (AMD EPYC).", "rev-vdW-DF2 single points on 2 structures in our DFT code, with a search for lower electronic states (146 atoms): 349 s on 16 vCPUs (AMD EPYC).", "RPBE single points on 2 structures in our DFT code, with a search for lower electronic states (146 atoms): 410 s on 16 vCPUs (AMD EPYC).", "HSE06-D3(BJ) single points on 2 structures in our DFT code, with a search for lower electronic states (146 atoms): 3,038 s on 32 vCPUs (AMD EPYC).", "ωB97M-V single points on 2 structures in our DFT code, with a search for lower electronic states (146 atoms): 12,131 s on 32 vCPUs (AMD EPYC 9755).", "r²SCAN+rVV10 force constants by finite differences in our DFT code, 3 runs (124 to 146 atoms): 2,214 to 5,329 s each on 16 vCPUs (AMD EPYC, Intel Xeon).", "r²SCAN+rVV10 force constants by finite differences in our DFT code (22 atoms): 732 s on 8 vCPUs (AMD EPYC)."]}